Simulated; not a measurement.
{"formula": "Mn6N", "space_group": "C2/m", "property": "magnetic ground state among collinear orders", "method": {"name": "r²SCAN", "program": "dft", "known_error": "On metals of V to Ni other than oxides and halides in our tests, it told rightly whether a magnet has a net moment or is an antiferromagnet in 82 of 96, made strong magnets' net moments 14% too large on average, and gave moments to 13 of 22 that have no magnetic order. Its competing phases and elements may have used one too. Put on one zero, their energies agreed within 0.13 meV per atom in nine of ten, but about one magnetic run in fifty ended in another state."}, "notes": ["The moments are spins alone, and a site's is that within a sphere whose radius is about 0.4 of its atom's shortest bond.", "A label such as Mn2 counts that element's sites, in the structure's order.", "r²SCAN can give a metal moments that are too large, or that the real one lacks, and can choose the wrong order.", "r²SCAN's large moments on Mn made several metals' volumes over 5% too large in our tests."], "caution": "Some of these results are doubtful; see the notes after them.", "structure": {"cell": {"a": 4.735, "b": 8.684, "c": 4.486, "beta": 92.25}, "sites": [["Mn", "4i", 0.3173, 0, 0.7375], ["Mn", "8j", 0.188, 0.1669, 0.2582], ["N", "2a", 0, 0, 0]], "relaxed_in": "r²SCAN", "starting_structure": "a calculated one, made by putting other elements into a structure from the Materials Project or the Crystallography Open Database and relaxing it with the learned potential PET-OMat"}, "values": {"magnetic_order": "antiferromagnetic", "kind_of_order_is_decided_in_this_method": true, "net_moment_μB_per_formula_unit": 0.0, "site_moments_μB": {"Mn2": [3.29, -3.29], "Mn1": [3.11, -3.11], "N": [0.04, -0.04]}, "list_of_orders": [{"order": "the ground state's order (spins opposed in 2/3 of the Mn–Mn pairs at 2.71 Å, 2/3 at 2.72 Å and none at 3.94 Å)", "energy_meV_per_magnetic_atom": -168}, {"order": "spins opposed in none of the Mn–Mn pairs at 2.71 Å, 2/3 at 2.72 Å and all at 3.94 Å", "energy_meV_per_magnetic_atom": -151}, {"order": "spins opposed in 1/3 of the Mn–Mn pairs at 2.71 Å, all at 2.72 Å and all at 3.94 Å", "energy_meV_per_magnetic_atom": -145}, {"order": "spins opposed in 1/3 of the Mn–Mn pairs at 2.71 Å, 2/3 at 2.72 Å and 2/3 at 3.94 Å", "energy_meV_per_magnetic_atom": -132}, {"order": "parallel spins", "energy_meV_per_magnetic_atom": 0}]}, "ground_state": {"method": "r²SCAN", "program": "dft", "energy_above_hull_meV_per_atom": 6}, "notes_on_the_results": {"notes": ["By their coarse meshes of k-points, the list's energies can be several meV off.", "The crystal's relaxation began in space group P-31m with 7 atoms in the primitive cell, and didn't keep that symmetry.", "Spins are opposed in all of the Mn1–Mn2 pairs at 2.64 Å and in all of the Mn2–Mn2 pairs at 2.65 Å. The spins form alternating (101) layers, 1.6 Å apart. The pairs that N bridges at over 140° are Mn–N–Mn at 3.89 Å (180°) and 4.08 Å (180°), all parallel.", "This is the lowest state found from 21 collinear starts. The list's distances and energies, per Mn, are from rougher runs with fewer k-points, on the structure relaxed from parallel spins. With the two compared states relaxed and with the full k-points, this state lies 206 meV per Mn below parallel spins. The list leaves out further states, from −120 up.", "By our own fit to the orders' energies, the couplings compete. So a non-collinear order, which this search leaves out, is likely to be lower."]}}